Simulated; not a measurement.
{"formula": "CrFe2Pt", "space_group": "I4/mmm", "property": "plasma frequency and Fermi velocity", "method": {"name": "r²SCAN", "program": "The DFT code and BoltzTraP2 26.3.1", "known_error": "In our tests on 28 metals, its plasma frequencies missed the measured ones by 13% in the median and were mostly too high, most of all in the magnets Fe and FeSn, at 1.7 and 2.6 times the measured."}, "notes": ["BoltzTraP2 interpolated the bands from 330 irreducible k-points. The sums over the Fermi surface are at 300 K, without spin–orbit coupling. The plasma frequency is Drude's, unscreened. All electrons are taken to have one mean free path λ, which isn't calculated. Correlations that make electrons heavier are left out.", "These are the figures of the magnetic order that is given, and can change much with that order.", "The remaining notes are on the crystal's structure and ground state.", "r²SCAN puts the magnetic metals Cr, Fe and Co too low in energy beside many of their compounds, so one that has been made can seem unstable, most of all where that element is among its competing phases.", "r²SCAN can give a metal moments that are too large, or that the real one lacks, and can choose the wrong order."], "caution": "The crystal's structure or ground state is in some doubt; see the notes after the results.", "values": {"plasma_frequency_eV": 5.16, "rms_fermi_velocity_1e5_m_per_s": 5.12, "resistivity_times_mean_free_path_1e-16_ohm_m2": 10.4, "lowest_plasma_frequency_eV": 4.95, "highest_plasma_frequency_eV": 5.57, "resistivity_times_mean_free_path_along_best_axis_1e-16_ohm_m2": 9.7, "resistivity_times_mean_free_path_along_worst_axis_1e-16_ohm_m2": 10.8, "spin_polarisation_of_current_percent": -3}, "structure": {"cell": {"a": 3.713, "c": 7.711}, "sites": [["Cr", "2a", 0, 0, 0], ["Fe", "4d", 0, 0.5, 0.25], ["Pt", "2b", 0, 0, 0.5]], "relaxed_in": "r²SCAN", "starting_structure": "a calculated one from the Alexandria database"}, "ground_state": {"method": "r²SCAN", "program": "dft", "energy_above_hull_meV_per_atom": 41, "magnetic_order": "ferrimagnetic"}, "notes_on_the_results": {"notes": ["The plasma frequency is 4.95 eV in the ab plane and 5.57 along c, with a root mean square of 5.16.", "The resistivity times λ is 10.8 × 10⁻¹⁶ Ω m² in the ab plane and 9.70 along c, with a harmonic mean of 10.4.", "The mean plasma frequency is 3.60 eV for the majority spin and 3.70 eV for the minority spin, which add in squares. In these sums the two spins have 0.15 and 0.37 states per eV and atom, with root-mean-square velocities of 6.57 and 4.37 × 10⁵ m/s. With one relaxation time, the current's spin polarisation is 3%, in favour of the minority spin.", "The remaining notes are on the crystal's structure and ground state.", "Another structure of this formula, one from Alexandria in space group P4/mmm, lies 13 meV per atom below the crystal."]}, "run_times": {"this_property": ["r²SCAN single point with band energies, 3 runs (4 atoms, 3,888 k-points, spin-polarised): from 10 s (bands at 153 k-points) to 12 s (bands at 320 k-points) on 16 vCPUs (AMD EPYC), summing to 32 s.", "BoltzTraP2, band interpolation and Boltzmann transport, 2 runs (4 atoms, 8 bands): 20 s (330 irreducible k-points) and 21 s (153 irreducible k-points) on 4 vCPUs (Intel Xeon).", "Together these used 11 vCPU-minutes."]}}